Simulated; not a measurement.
{"formula": "Sr2ScSbO6", "space_group": "P2_1/c", "property": "point defect", "of": {"defect": "Mg on Sc's site"}, "method": {"name": "r²SCAN supercell at one k-point, searched from several starting structures in PBEsol, relaxed in VASP, given its energies by single points in our DFT code, corrected for its size, and set against HSE06's band edges", "program": "VASP 6.6.1 for the supercells' structures, with our DFT code for their energies, our DFT code for the band edges and the permittivity, and pydefect 0.10.1 for the correction", "known_error": "Twenty-four acceptors' levels were 0.26 eV from measured ones on average, and mostly too deep, and localised holes were up to 0.8 eV too deep; formation energies were 0.5 eV off for Schottky and Frenkel pairs, nearly all in halides, and a like calculation of neutral oxygen vacancies was 0.8 eV off. All those tests but the oxygen vacancies' had VASP's energies for the supercells, and not our DFT code's. The cells weren't relaxed again in our DFT code, which would usually change the energies only slightly. A capture's relaxation and emission peak are more sensitive to that."}, "notes": ["Charges from +3 to −1 were calculated, in a supercell of 80 atoms whose images lie 11.4 Å apart. There, at one mean-value k-point, away from Γ, VASP relaxed 15 defect structures with PBEsol, and then, with r²SCAN, the best at each charge that the defect held. A relaxation stops, often at its first step in the second functional, once it is predicted to gain under 4 meV more in the first or 8 meV in the second, and that gain is counted. One that runs out of steps may have up to 50 meV left. The size correction (after Kumagai and Oba) uses a static permittivity of 18 to 21 by axis.", "This Mg has no valence electron left to give once the defect's charge is −1, so at +1 the further holes are on the host's atoms. Only the nearest neighbours are listed, so longer bonds may be left out. HSE06 often makes so wide a gap too narrow, by a few tenths of an eV or, in the widest, by over 2 eV, so levels may lie further from one edge or both than is given, and one just inside the true gap may be missed. The edges' error also passes into the formation energies of charged states, and of those with a shallow or localised carrier.", "The remaining notes are on the crystal's structure and ground state.", "The gap in r²SCAN is typically 20 to 30% too narrow, by our tests."], "caution": "Some of these results are doubtful; see the notes after them.", "values": {"host_band_gap_eV": 5.71, "stable_charges": null, "transition_levels": [{"charges": "+1/0", "above_valence_band_eV": null, "below_conduction_band_eV": null}, {"charges": "0/-1", "above_valence_band_eV": null, "below_conduction_band_eV": null}], "formation_energy_with_fermi_level_at_valence_band_top_eV": {"+1": null, "0": 0.93, "-1": 1.8}, "formation_energy_with_fermi_level_in_mid_gap_eV": -1.05, "growth_for_these_energies": {"favours_the_defect": "most", "chemical_potentials_from_elements_at_0_K_eV": {"Mg": -4.85, "Sc": -8.88}, "in_equilibrium_with": ["O₂ gas at 1000 K and 1 bar", "solid Sr₆Sb₂O₁₁ (structure by analogy)", "solid MgO from the Materials Project", "solid Sr₃MgSb₂O₉ from Alexandria"]}, "unpaired_electrons": {"+1": null, "0": 1, "-1": 0}, "capture_of_a_carrier": {"charge_before": 0, "captures": "electron", "zero_phonon_line_eV": 4.83, "relaxation_energy_eV": 1.07, "mean_phonon_energy_meV": 56, "huang_rhys_factor": 19.3, "classical_barrier_to_nonradiative_capture_eV": 3.28, "emission_peak_if_radiative_eV": 3.75, "emission_width_at_300_K_eV": 0.65}}, "structure": {"cell": {"a": 5.7, "b": 5.689, "c": 9.848, "beta": 125.3}, "sites": [["Sr", "4e", 0.254, 0.0167, 0.7503], ["Sc", "2a", 0, 0, 0], ["Sb", "2d", 0.5, 0, 0.5], ["O", "4e", 0.2001, 0.0074, 0.2568], ["O", "4e", 0.2641, 0.7212, 0.0296], ["O", "4e", 0.3098, 0.2333, 0.0297]], "relaxed_in": "r²SCAN", "starting_structure": "a calculated one from the Materials Project"}, "ground_state": {"method": "r²SCAN", "program": "our DFT code", "energy_above_hull_meV_per_atom": 0, "magnetic_order": "none"}, "notes_on_the_results": {"notes": ["Aligned by the mean electrostatic potential, HSE06's valence-band top lies 0.79 eV below r²SCAN's, and its conduction-band bottom 0.44 eV above r²SCAN's, whose gap is 4.47 eV with the supercell's settings. These values leave out spin–orbit coupling, which hardly changes the ground state's gap. Unless it is said below, a deep level stays put while those edges move, so its depth changes by that edge's shift.", "The formation energies and levels are from single points in our DFT code with r²SCAN, at the same k-point, on the structures that VASP relaxed: the perfect cell's and the defect's at charges of +3, +2, +1, 0 and −1, and also as the trapped hole distorts it. The elements' energies are our DFT code's too, as the chemical potentials are. The structures, the spins, the orbitals that decide which states count and the relaxation that follows a capture are VASP's. So are r²SCAN's own gap and band edges above, and the energy by which the perfect crystal traps a carrier, which therefore compares only roughly with the energies here.", "The level (+1/0) isn't settled, since if the localised hole comes out too deep, it comes out too near the valence band. At the level (0/−1) the hole is localised on a single O (one with 1 Mg, 1 Sb and 4 Sr neighbours). Its energy is taken from the orbital that it empties, in the distorted cell with that orbital filled, since r²SCAN would spread it out, and moves with the valence-band top from r²SCAN to HSE06.", "At a charge of −1, it has 6 O at 2.10 Å, where Sc had 6 O at 2.09 Å. At a charge of +1, it has 6 O at 1.95 to 2.15 Å, where Sc had 6 O at 2.09 Å, and one O atom has moved 1.2 Å off its site, and two O have formed a bond of 1.54 Å. At a charge of 0 the defect has the localised hole. 68% of its orbital is on one O, with 17% in all on two more O nearby. The first O's bond to Sb, of 1.96 Å, lengthens by 0.08 Å, its bond to Mg, of 2.09 Å, lengthens by 0.06 Å, and its 4 bonds to Sr, of 2.53 to 3.07 Å, lengthen by between 0.02 and 0.14 Å.", "At a charge of 0 the defect can capture an electron from the conduction-band bottom, which frees 4.83 eV. The atoms then move, by 2.3 amu^½ Å in mass-weighted distance, and give 1.07 eV to phonons, so the emission peaks at 3.75 eV. Of that relaxation, 0.37 eV is the correction for the cell's size, mostly for the ions' polarisation beyond it. The motion and its forces are only those within the cell. By the forces that set off that motion, the phonons' mean energy is 56 meV, and so the Huang–Rhys factor is 19. That makes the band 0.58 eV wide at half its height in the cold, and 0.65 eV at 300 K. The two states' parabolas cross 3.3 eV up, which is the classical barrier to capture without light. Any error in HSE06's gap passes into these energies. Stiff modes rule the phonons' mean energy, so the Huang–Rhys factor is a lower bound. The electron is taken from its band's edge, though by this method it first traps itself in this crystal, by 0.66 eV, which would lower the zero-phonon line by as much. In our tests in GaN, this method's emission peaks were 0.15 to 0.9 eV too low.", "By this method a hole also traps itself in the perfect crystal, by 0.47 eV, so no more than the rest of its depth binds it to the defect.", "O₂ is taken as no richer than at 1000 K and 1 bar, and all else is at 0 K. With the Fermi level less than 3.90 eV below the conduction-band bottom its energy is below zero, so it would form until it had pushed the Fermi level back.", "With two or more holes, this defect may have a lower structure than the search found, since two O atoms can then bond, and not every pair was tried. So the values that this is likeliest to change aren't given, and the others are for the structures that were found."]}, "run_times": {"this_property": ["Our DFT code, r²SCAN single point, 8 runs: from 11 s (20 atoms, 36 k-points) to 77 s (80 atoms, 1 k-point, spin-polarised) on 4 vCPUs (Intel Xeon), summing to 5.4 min.", "Our DFT code, HSE06 single point with band energies (20 atoms, 24 k-points, bands at 3 k-points): 95 s on 16 vCPUs (Intel Xeon).", "Our DFT code, r²SCAN single point with band energies (20 atoms, 80 k-points, bands at 4 k-points): 30 s on 4 vCPUs (Intel Xeon).", "Our DFT code, r²SCAN DFPT Γ-point phonons, permittivity and Born charges with their ground state (20 atoms, 36 k-points, further k-points of its own for the field's response): 43 s on 16 vCPUs (AMD EPYC).", "pydefect, finite-size charge corrections, 21 runs: 2 to 3 s each on 4 vCPUs, summing to 45 s.", "Our DFT code, r²SCAN single point with band energies (20 atoms, 80 k-points, bands at 14 k-points): 41 s on 4 vCPUs (Intel Xeon).", "Its runs, timed or not, include those on the perfect crystal, and any on an element, but not those behind its hull of competing phases."]}}